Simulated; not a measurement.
{"formula": "HfGeO4", "space_group": "I4_1/a", "property": "shifts of the vibrations at Γ with pressure", "method": {"name": "harmonic modes at Γ, from force constants by perturbation theory in r²SCAN, in cells with 2% less and more volume, with the shape and atoms relaxed", "program": "Our DFT code, with our own scripts for the modes and their slopes", "known_error": "In our tests on 14 insulators without moments, half of 62 measured slopes, all under 10 cm⁻¹ per GPa, were met within 0.4, and nine in ten within 1.1."}, "notes": ["A Grüneisen parameter is −d ln ν/d ln V, and a slope is that times the frequency over the bulk modulus, both at zero pressure and 0 K.", "In our tests, two codes' Grüneisen parameters differed by up to 0.15 for lines above 170 cm⁻¹, and mostly by up to 0.4 for those from 90 to 150, and none under 90 was compared. For a line near 90 cm⁻¹ that pressure softens fast, they were −5.9 and −4.4.", "Polar modes are taken at their transverse frequencies.", "The values leave out spin–orbit coupling.", "The remaining notes are on the crystal's structure and ground state.", "The gap in r²SCAN is typically 20 to 30% too narrow, by our tests."], "structure": {"origin_choice": 2, "cell": {"a": 4.854, "c": 10.52}, "sites": [["Hf", "4a", 0, 0.25, 0.125], ["Ge", "4b", 0, 0.25, 0.625], ["O", "16f", 0.1725, 0.0182, 0.2933]], "relaxed_in": "r²SCAN", "starting_structure": "a measured one from the Crystallography Open Database"}, "values": {"highest_mode_slope_cm-1_per_GPa": 4.0, "highest_mode_gruneisen_parameter": 1.16, "least_gruneisen_parameter_of_modes_from_50_cm-1": -0.33, "modes": [{"frequency_cm-1": 144, "symmetry": "Eg", "allowed_in": "Raman", "gruneisen_parameter": 1.8, "slope_cm-1_per_GPa": 1.1, "kinetic_energy_and_motion": "Hf 85%"}, {"frequency_cm-1": 205, "symmetry": "Eu", "allowed_in": "infrared", "gruneisen_parameter": -0.33, "slope_cm-1_per_GPa": -0.3, "kinetic_energy_and_motion": "O 85%"}, {"frequency_cm-1": 299, "symmetry": "Ag", "allowed_in": "Raman", "gruneisen_parameter": 0.43, "slope_cm-1_per_GPa": 0.5, "kinetic_energy_and_motion": "O 100%; turns GeO₄ groups"}, {"frequency_cm-1": 386, "symmetry": "Ag", "allowed_in": "Raman", "gruneisen_parameter": 1.34, "slope_cm-1_per_GPa": 2.2, "kinetic_energy_and_motion": "O 100%; bends GeO₄ groups"}, {"frequency_cm-1": 409, "symmetry": "Bg", "allowed_in": "Raman", "gruneisen_parameter": 0.68, "slope_cm-1_per_GPa": 1.2, "kinetic_energy_and_motion": "O 95%; bends GeO₄ groups"}, {"frequency_cm-1": 499, "symmetry": "Eg", "allowed_in": "Raman", "gruneisen_parameter": 1.82, "slope_cm-1_per_GPa": 3.9, "kinetic_energy_and_motion": "O 98%; stretches Hf–O"}, {"frequency_cm-1": 568, "symmetry": "Bg", "allowed_in": "Raman", "gruneisen_parameter": 1.09, "slope_cm-1_per_GPa": 2.6, "kinetic_energy_and_motion": "O 96%; bends GeO₄ groups"}, {"frequency_cm-1": 729, "symmetry": "Bg", "allowed_in": "Raman", "gruneisen_parameter": 1.4, "slope_cm-1_per_GPa": 4.3, "kinetic_energy_and_motion": "O 90%; stretches Ge–O antisymmetrically"}, {"frequency_cm-1": 785, "symmetry": "Eg", "allowed_in": "Raman", "gruneisen_parameter": 1.32, "slope_cm-1_per_GPa": 4.4, "kinetic_energy_and_motion": "O 91%; stretches Ge–O antisymmetrically"}, {"frequency_cm-1": 800, "symmetry": "Ag", "allowed_in": "Raman", "gruneisen_parameter": 1.16, "slope_cm-1_per_GPa": 4.0, "kinetic_energy_and_motion": "O 100%; stretches Ge–O symmetrically"}], "other_modes_as_cm-1_and_gruneisen_parameter": [[147, 1.1], [171, 1.44], [239, 1.05], [256, 2.0], [262, 0.88], [278, 0.27], [356, 0.72], [378, 0.74], [439, 1.56], [522, 1.33], [637, 1.44], [692, 1.44], [699, 1.48], [767, 1.14]], "bulk_modulus_GPa": 236, "percent_change_of_axes_for_1_percent_of_volume": {"a": 0.27, "c": 0.47}}, "measured": ["Measured: bulk modulus 242 GPa."], "ground_state": {"method": "r²SCAN", "program": "our DFT code", "energy_above_hull_meV_per_atom": 0, "magnetic_order": "none"}, "notes_on_the_results": {"notes": ["A separate calculation of its harmonic spectrum, by frozen waves, found no imaginary mode at its own wavevectors.", "The remaining notes are on the crystal's structure and ground state.", "An estimate puts this formula's other structure higher. It rests on a stored DFT result in VASP's r²SCAN+D4, shifted by a fit to the scale of our DFT code's r²SCAN. Only the shift depends on a structure that a learned potential relaxed."]}, "run_times": {"this_property": ["Our DFT code, r²SCAN relaxation in a fixed cell, 5 runs (12 atoms, 432 k-points): from 5 s (1 step) to 21 s (5 steps) on 16 vCPUs (AMD EPYC), summing to 72 s.", "Our DFT code, r²SCAN DFPT Γ-point phonons with their ground state, 3 runs (12 atoms, 75 k-points): 37 to 83 s each on 16 vCPUs, summing to 2.9 min.", "Together these used 66 vCPU-minutes."]}}